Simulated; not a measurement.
{"formula": "CaNi3(CO3)4", "space_group": "R32", "property": "Bader charges", "method": {"name": "r²SCAN+U (U = 2.4 eV on Ni), with Bader's analysis of the density", "program": "our DFT code", "known_error": "In our tests on over 100 crystals, our DFT code's and VASP's mean charges of an element differed by 0.01 e in the median, and by about 0.3 e at most, in perchlorates, where our DFT code's match a calculation with all the electrons."}, "notes": ["A Bader charge is not an oxidation state: in a salt it's usually smaller, and in an alloy it also counts how the atoms share the space.", "Our own script averages the atoms' charges, and gives any maximum of the density on a bond between two like atoms of a non-metal or metalloid to those atoms.", "The remaining notes are on the crystal's structure and ground state.", "In our tests on oxides of divalent Mn or Ni, the gap in r²SCAN with a U was mostly too narrow, by up to 1.8 eV.", "r²SCAN+U can choose the wrong magnetic order, or give one to a crystal that really has none."], "caution": "The crystal's structure or ground state is in some doubt; see the notes after the results.", "structure": {"cell": {"a": 9.466, "c": 7.713}, "sites": [["Ca", "3a", 0, 0, 0], ["Ni", "9d", 0.5435, 0, 0], ["C", "3b", 0, 0, 0.5], ["C", "9e", 0.4547, 0, 0.5], ["O", "9e", 0.5913, 0, 0.5], ["O", "9e", 0.8643, 0, 0.5], ["O", "18f", 0.0109, 0.2078, 0.1823]], "relaxed_in": "r²SCAN+U (U = 2.4 eV on Ni)", "starting_structure": "a calculated one from the Open Quantum Materials Database"}, "values": {"mean_charges_e": {"Ca": 1.66, "Ni": 1.44, "C": 2.39, "O": -1.29}, "mean_basin_volumes_Å3": {"Ca": 11.9, "Ni": 8.9, "C": 2.9, "O": 12.5}}, "ground_state": {"method": "r²SCAN+U", "program": "our DFT code", "energy_above_hull_meV_per_atom": 22, "magnetic_order": "ferrimagnetic", "kind_of_order_is_decided_in_this_method": false}, "notes_on_the_results": {"notes": ["The remaining notes are on the crystal's structure and ground state.", "The magnetic order is undecided, since the lowest states are too close to rank with confidence.", "The gap depends on the order: in r²SCAN+U and on the same k-points, another state, with opposed spins and no net moment, has a gap that is 0.20 eV wider."]}, "run_times": {"this_property": ["Our DFT code, r²SCAN+U single point with Bader charges (20 atoms, 6×6×6 k-mesh, spin-polarised): 59 s on 16 vCPUs (AMD EPYC)."]}}